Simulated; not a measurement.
{"formula": "LaSiBO5", "space_group": "P3_1", "property": "point defect", "of": {"defect": "Co on La's site"}, "method": {"name": "r²SCAN supercell at one k-point, searched from several starting structures in PBEsol, corrected for its size, and set against HSE06's band edges", "program": "VASP 6.6.1, with our DFT code for the band edges and the permittivity, and pydefect 0.10.1 for the correction", "known_error": "Twenty-nine levels of Ti to Cu, nearly all in tetrahedral semiconductors, were 0.2 eV from measured ones on average, but both in gaps of over 3.5 eV were 0.8 too high; formation energies were 0.5 eV off for Schottky and Frenkel pairs, nearly all in halides, and a like calculation of neutral oxygen vacancies was 0.8 eV off."}, "notes": ["Charges from +2 to −4 were calculated, in a supercell of 72 atoms whose images lie 9.6 Å apart. There, at one mean-value k-point, away from Γ, VASP relaxed 45 defect structures with PBEsol, and then, with r²SCAN, the best at each charge that the defect held. A relaxation stops, often at its first step in the second functional, once it is predicted to gain under 4 meV more in the first or 8 meV in the second, and that gain is counted. One that runs out of steps may have up to 50 meV left. The size correction (after Kumagai and Oba) uses a static permittivity of 10.4 to 11.8 by axis.", "The remaining notes are on the crystal's structure and ground state.", "The gap in r²SCAN is typically 20 to 30% too narrow, by our tests."], "caution": "Some of these results are doubtful; see the notes after them.", "structure": {"cell": {"a": 6.89, "c": 6.738}, "sites": [["La", "3a", -0.0008, 0.4093, 0], ["Si", "3a", -0.002, 0.4135, 0.5016], ["B", "3a", 0.1011, 0.1133, 0.3123], ["O", "3a", -0.0513, 0.9476, 0.4518], ["O", "3a", 0.1348, 0.6068, 0.6611], ["O", "3a", 0.1532, 0.3465, 0.361], ["O", "3a", 0.3324, 0.1414, 0.3137], ["O", "3a", 0.5458, 0.3987, 0.6716]], "relaxed_in": "r²SCAN", "starting_structure": "a measured one from the Crystallography Open Database"}, "values": {"stable_charges": null, "transition_levels": null, "formation_energy_with_fermi_level_at_valence_band_top_eV": null, "formation_energy_with_fermi_level_in_mid_gap_eV": null}, "ground_state": {"method": "r²SCAN", "program": "our DFT code", "energy_above_hull_meV_per_atom": 0, "magnetic_order": "none"}, "notes_on_the_results": {"notes": ["The band edges are HSE06's, by our DFT code, 7.2 eV apart. Aligned by the mean electrostatic potential, HSE06's valence-band top lies 0.86 eV below r²SCAN's, and its conduction-band bottom 1.05 eV above r²SCAN's, whose gap is 5.28 eV with the supercell's settings. Unless it is said below, a deep level stays put while those edges move, so its depth changes by that edge's shift.", "The defect's levels aren't settled, since at a charge of −2, −3 and −4 a run didn't finish or didn't settle.", "The study goes on without counting those runs of the defect, so none of the numbers below is settled. As the Fermi level rises through the gap, the defect's charge goes from 0 to −1, then −2, then −4. (0/−1) lies 1.41 eV above the valence-band top and 5.76 eV below the conduction-band bottom. (−1/−2) lies 4.90 eV above the valence-band top and 2.28 eV below the conduction-band bottom. (−2/−4) lies 6.15 eV above the valence-band top and 1.03 eV below the conduction-band bottom. It takes more than one electron at once, but there the charge −3 lies 0.09 eV higher, so near that a negative U isn't shown. But one of the defect's orbitals is on the border between those that move with their band edge and those that don't, which leaves its donor level and its deepest level unsettled.", "At a charge of 0, with four unpaired electrons and 77% of the atoms' spin on one Co, it has 4 O at 1.85 to 2.21 Å, where La had 9 O at 2.41 to 2.77 Å (of which 5 O are now 2.83 to 3.67 Å away), and lies 0.9 Å off the site. At a charge of −1, with three unpaired electrons and 93% of the atoms' spin on one Co, it has 4 O at 2.02 to 2.32 Å, where La had 9 O at 2.41 to 2.77 Å (of which 5 O are now 2.70 to 3.50 Å away), and lies 0.7 Å off the site. At a charge of −2, with two unpaired electrons and 98% of the atoms' spin on one Co, it has 4 O at 2.00 to 2.93 Å, where La had 9 O at 2.41 to 2.77 Å (of which 5 O are now 2.80 to 3.54 Å away), and lies 0.8 Å off the site. At a charge of −4, with two unpaired electrons and 92% of the atoms' spin on one Co, it has 4 O at 1.96 to 2.75 Å and 1 Si at 2.16 Å, where La had 9 O at 2.41 to 2.77 Å (of which 6 O are now 2.95 to 5.10 Å away), and lies 2.3 Å off the site, and one O atom has moved 1.2 Å away from the defect's site.", "Formation energy, not settled: 1.51 eV with the Fermi level in mid-gap (3.69 eV at the valence-band top and −6.41 eV at the conduction-band bottom), under the conditions of growth that favour the defect most, with chemical potentials, counted from the elements at 0 K, of −1.72 eV for Co and −8.78 eV for La, in equilibrium with O₂ gas at 1000 K and 1 bar, solid SiO₂ from the Materials Project, solid Co₃O₄ from the Materials Project and solid LaB₅O₉ from the Materials Project. Where the energy is below zero, the defect would form until it had moved the Fermi level.", "At a charge of −2 the defect can capture a hole from the valence-band top, which frees 4.90 eV. Its luminescence isn't settled, since its levels aren't, so these numbers are only for information. The atoms then move, by 5.8 amu^½ Å in mass-weighted distance, and give 1.30 eV to phonons, so the emission peaks at 3.60 eV. Of that relaxation, 0.45 eV is the correction for the cell's size, mostly for the ions' polarisation beyond it. The motion and its forces are only those within the cell. By the forces that set off that motion, the phonons' mean energy is 64 meV, and so the Huang–Rhys factor is 20. That makes the band 0.68 eV wide at half its height in the cold, and 0.74 eV at 300 K. The two states' parabolas cross 2.5 eV up, which is the classical barrier to capture without light. Any error in HSE06's gap passes into these energies.", "At a charge of +1, −2, −3 and −4 at least one starting structure didn't settle, or rearranged the whole cell, and is left out. Where Co has a partly filled d or f shell, its levels are less sure, since r²SCAN misplaces such a shell. The spin isn't settled, since with no unpaired electrons the charge of −4 lies only about 0.05 eV higher than with two. Much of the conduction-band bottom lies on La, whose 4f levels r²SCAN misplaces, so the defect's levels are less sure than usual.", "These further numbers aren't settled. A state at a charge of +2 isn't counted, since a carrier is too loosely held for this method to be trusted on its energy. If it is counted, then by r²SCAN's own states, at +2, +1, 0, −1, −2, −3 and −4, (+2/0) lies 0.08 eV above the valence-band top. A carrier in a wide orbital is counted from its band edge there, and moves with it from r²SCAN to HSE06. The energy of so spread a hole depends on the cell. At its one k-point, the perfect crystal's highest filled level lies 0.04 eV below the valence-band top.", "At a charge of −4 it has moved so far that it is really an interstitial beside a vacancy. An electron that might trap itself beside it wasn't sought. Only the nearest neighbours are listed, so longer bonds may be left out.", "The remaining notes are on the crystal's structure and ground state.", "The crystal's relaxation moved far from the starting structure."]}, "run_times": {"this_property": ["Our DFT code, r²SCAN single point (24 atoms, 4×4×4 k-mesh): 14 s on 4 vCPUs (AMD EPYC).", "Our DFT code, HSE06 single point with band energies (24 atoms, 18 k-points, bands at 6 k-points): 1.7 min on 16 vCPUs (AMD EPYC).", "Our DFT code, r²SCAN single point with band energies (24 atoms, 81 k-points, bands at 4 k-points): 20 s on 4 vCPUs (AMD EPYC).", "Our DFT code, r²SCAN DFPT Γ-point phonons, permittivity and Born charges with their ground state (24 atoms, 4×4×4 k-mesh, further k-points of its own for the field's response): 64 s on 16 vCPUs (AMD EPYC).", "pydefect, finite-size charge corrections, 42 runs: 2 to 4 s each on 4 vCPUs, summing to 1.7 min.", "Its runs, timed or not, include those on the perfect crystal, and any on an element, but not those behind its hull of competing phases."]}}